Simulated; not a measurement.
{"formula": "CaNi2Al", "space_group": "Pmmn", "property": "optical response and colour of a metal", "method": {"name": "r²SCAN", "program": "dft", "known_error": "In our tests on 21 metals, its reflectance near 633 nm missed the measured one by 4 percentage points in the median, but by 19 to 28 in copper, TiN and AuAl₂, and in an earlier test by 38 in VN."}, "notes": ["The spectrum is that of independent particles, without local fields or spin–orbit coupling. The free electrons' damping isn't calculated, but taken as 0.1 eV. The transitions between bands are smeared by 0.1 eV, and their lifetimes, which would smooth peaks and dips, are left out.", "A reflectance is a flat surface's at normal incidence, and the colour is that of its mirror reflection in daylight. They and ε are means over polarisations. The film is free-standing and has that mean ε, and the sunlight is AM1.5G. The sphere is far smaller than the wavelength, and a value for a range is a mean over photon energy.", "The lowest plasmon is taken as the first energy at which ε₁ rises through zero with an ε₂ under 2, or under 5 if that zero is sharp. The strongest peak of energy loss can lie far higher."], "values": {"unscreened_plasma_energy_of_free_electrons_eV": 3.88, "least_unscreened_plasma_energy_over_polarisations_eV": 1.86, "polarisation_of_plasmon_and_onset": "along a", "lowest_plasmon_eV": 6.05, "interband_onset_eV": null, "reflectance_percent": {"450 nm": 53, "550 nm": 53, "633 nm": 59, "650 nm": 60}, "permittivity_at_633_nm": {"ε1": -5.1, "ε2": 14}, "interband_ε2": {"0.5 eV": 58, "0.75 eV": 29, "1 eV": 28, "1.25 eV": 25, "1.5 eV": 21, "2 eV": 14, "3 eV": 9.1, "5 eV": 3.1}, "plasmonic_quality_−ε1/ε2_at_633_nm": 0.36, "colour_CIELAB": {"L*": 78, "a*": 3, "b*": 1, "C*": 3}, "sunlight_absorbed_by_an_opaque_piece_percent": 39, "daylight_through_a_10_nm_film_percent": 32, "width_of_hyperbolic_range_eV": 0.0, "absorption_of_a_small_sphere_in_water_um2_per_um3": {"400 to 700 nm": 22, "700 to 1350 nm": 4.9}, "mean_interband_ε2_from_800_to_2500_nm": 29}, "structure": {"origin_choice": 2, "cell": {"a": 4.079, "b": 6.476, "c": 5.417}, "sites": [["Ca", "2a", 0.25, 0.25, 0.1342], ["Ni", "4e", 0.25, 0.061, 0.6122], ["Al", "2b", 0.25, 0.75, 0.3684]], "relaxed_in": "r²SCAN", "starting_structure": "a calculated one from the Alexandria database"}, "ground_state": {"method": "r²SCAN", "program": "dft", "energy_above_hull_meV_per_atom": 52, "magnetic_order": "none"}, "notes_on_the_results": {"notes": ["The free electrons' plasma energy is 3.88 eV (4.9 along a, 4.2 along b and 1.9 along c). The plasmon is given for light polarised along a, where the crystal conducts best. With the transitions between bands, the lowest plasmon lies at 6.05 eV, where that polarisation's ε₁ rises through zero and ε₂, with the free electrons' part, is 1.8. By axis, the lowest plasmons are: 6.05 eV along a, none under 8 eV (a zero at 6.27 eV is too damped) along b and none under 8 eV (a zero at 0.43 eV is too damped) along c.", "For light polarised along a, the ε₂ of the transitions between bands is already over 1 at 0.3 eV, the lowest energy that is looked at, so no onset is given. A clear window, in which it stays under 1 just above the plasmon, is looked for only where the plasmon lies under 5 eV.", "At 633 nm, by axis, ε is −8.7 + 11i along a, −6.0 + 12i along b and −0.63 + 19i along c. Depending on the polarisation, it reflects 64% along a, 58% along b and 53% along c, a contrast of 11 points.", "Between 0.5 and 5 eV, a small sphere of it in water absorbs with its most prominent peak at 4.84 eV, where its cross-section for each volume is 131 μm² per μm³ and ε is −2.4 + 2.0i for the polarisation that absorbs most. The sphere's plasmon needs ε₁ near −3.5 and a small ε₂.", "From 0.43 eV to 1.91 eV, ε₁ is negative for one polarisation and positive for another, and that is the widest of several such stretches. But to count as hyperbolic it has to be larger in size than ε₂ in both, and no such range is 0.05 eV wide. Within that stretch it comes nearest at 0.84 eV, where ε is −22 + 44i along a, −32 + 35i along b and 12 + 13i along c.", "The remaining notes are on the crystal's structure and ground state.", "Another structure of this formula, one from Alexandria in space group P6_3/mmc, lies 11 meV per atom below the crystal."]}, "run_times": {"this_property": ["r²SCAN single point with independent-particle optics (8 atoms, 400 k-points, 200-point k-mesh for the optics, 123 bands, k·p interpolation between the k-points): 74 s on 4 vCPUs (AMD EPYC)."]}}